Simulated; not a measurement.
{"formula": "Au9Zn4", "space_group": "I4/m", "property": "orbital make-up of the electronic states", "method": {"name": "r²SCAN, with Löwdin's projections of the states", "program": "our DFT code", "known_error": "In our tests on 61 crystals, our DFT code and VASP agreed within 0.05 eV on a centre and 1 point on a share nine times in ten, but another choice of orbitals often changes a share by 10 to 60% of itself, and typically moves a centre by 0.1 eV, or by 0.3 for an early metal's d and 0.7 for a metal's p."}, "notes": ["Our DFT code projects the states on free atoms' orbitals, made orthogonal by Löwdin's method, and our own script averages over energy, so counts and shares are approximate.", "A shell's centre is the mean energy of the middle 80% of its filled states, over all its element's atoms, and its marks are the means around their 10% and 90% points. Its count includes its share of the bonds, so a formally empty shell has one too.", "In our tests against measurement (in arXiv:1505.05245 and arXiv:2007.11150), r²SCAN put the d states of Zn and Cd 1.6 to 3.2 eV too high.", "Energies are from the Fermi level, and states are counted down to −12 eV, or −17 for Zn 3d. A shell may have gaps between its marks, so its centre is a mean and needn't be a level. Weight in a distant band can pull a mark far out, and the centre too.", "Densities of states are of both spins, and are converged to about 5%, except beside narrow peaks and in dips. Those at the Fermi level are averaged over about 0.1 eV, so beside a steep edge they take in its tail.", "These states are calculated without spin–orbit coupling, which would split Au 5d."], "caution": "Some of these results are doubtful; see the notes after them.", "values": {"filled_shells": {"Au 5d": {"electrons_per_atom": 9.8, "centre_eV": -4.78, "lower_mark_eV": -6.8, "upper_mark_eV": -3.0}, "Zn 3d": {"electrons_per_atom": 10.0, "centre_eV": -7.81, "lower_mark_eV": -8.1, "upper_mark_eV": -6.7}}, "states_at_the_fermi_level_per_eV_per_atom": 0.27, "mean_states_per_eV_per_atom_in_ranges_from_the_fermi_level": {"−1.5 to 0 eV": 0.27, "−0.3 to 0 eV": 0.29, "0 to 0.3 eV": 0.27, "0 to 1.5 eV": 0.25}, "shares_at_the_fermi_level_percent": {"Au 5d": 19, "Zn 3d": 1, "the rest": 80}, "states_at_the_fermi_level_per_eV_per_atom_of_its_element": {"Au 5d": 0.077, "Zn 3d": 0.005}}, "structure": {"cell": {"a": 10.205, "c": 4.102}, "sites": [["Au", "2a", 0, 0, 0], ["Au", "8h", 0.0918, 0.3827, 0], ["Au", "8h", 0.3099, 0.5694, 0], ["Zn", "8h", 0.1345, 0.7658, 0]], "relaxed_in": "r²SCAN", "starting_structure": "a calculated one from the Open Quantum Materials Database"}, "ground_state": {"method": "r²SCAN", "program": "our DFT code", "energy_above_hull_meV_per_atom": 11, "magnetic_order": "none"}, "notes_on_the_results": {"notes": ["Within 1.5 eV of the Fermi level the density of states, per eV and atom and averaged over about 0.1 eV, is highest (0.33) at the lower end of that range. Within 1.5 eV of the Fermi level it is lowest (0.23) at −0.70 eV.", "The rest of the states lies in shells that aren't named, such as most elements' outer s, or in no orbital, as between the atoms. At the Fermi level it is so large that the named shells are a poor description. Most metals' empty p shells aren't projected on, so their neighbours' counts and shares take in part of that weight."]}, "run_times": {"this_property": ["Our DFT code, r²SCAN single point with density of states (13 atoms, 9×9×9 k-mesh, 17×17×17 k-mesh for the density of states): 77 s on 16 vCPUs (AMD EPYC)."]}}